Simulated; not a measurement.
{"formula": "Hf(HPO4)2·H2O", "space_group": "P2_1/c", "property": "refractive index and optical absorption", "method": {"name": "r²SCAN+rVV10 by independent particles, moved to HSE06's gap, without excitons, local fields, phonons or spin–orbit coupling", "program": "dft", "known_error": "In our tests on 54 crystals with direct gaps over 1.2 eV, it missed the refractive index measured below the gap by 3% on average, while Abbe numbers were about a quarter too high, and absorption near the edge was often only half the measured."}, "notes": ["Local fields would lower the index and the absorption most for light polarised perpendicular to its layers. In our tests on four layered semiconductors, that index less the one within the layers was 0.2 to 0.6 too high, so a large birefringence may be half the real one, and a small one many times too small or of the wrong sign.", "The onsets share the error of HSE06's gap. In our tests on 19 crystals other than halides to which it gave over 6 eV, HSE06 missed the measured gap, mostly an edge of absorption, by 0.65 eV on average, and was usually too narrow.", "The remaining notes are on the crystal's structure and ground state.", "The gap in r²SCAN+rVV10 is typically 20 to 30% too narrow, by our tests."], "caution": "Some of these results are doubtful; see the notes after them.", "structure": {"cell": {"a": 8.872, "b": 5.125, "c": 16.065, "beta": 111.76}, "sites": [["Hf", "4e", 0.2412, 0.2498, 0.4892], ["H", "4e", 0.16, 0.1012, 0.2437], ["H", "4e", 0.2073, 0.6189, 0.2508], ["H", "4e", 0.3251, 0.77, 0.3305], ["H", "4e", 0.4286, 0.7416, 0.7302], ["P", "4e", -0.0057, 0.7502, 0.3845], ["P", "4e", 0.4779, 0.757, 0.6074], ["O", "4e", 0.0476, 0.0296, 0.9112], ["O", "4e", 0.0933, 0.2416, 0.7207], ["O", "4e", 0.1243, 0.1554, 0.5737], ["O", "4e", 0.138, 0.5642, 0.9068], ["O", "4e", 0.2719, 0.722, 0.7658], ["O", "4e", 0.3336, 0.5785, 0.5622], ["O", "4e", 0.3704, 0.1668, 0.908], ["O", "4e", 0.437, 0.0377, 0.5737], ["O", "4e", 0.4769, 0.2459, 0.7893]], "relaxed_in": "r²SCAN+rVV10", "starting_structure": "a calculated one from the Materials Project"}, "values": {"refractive_index_at_long_wavelengths": 1.62, "electronic_permittivity": 2.62, "refractive_index_at_589_nm": 1.63, "refractive_index_at_589_nm_by_polarisation": {"nearly perpendicular to the ab plane": 1.62, "along b": 1.64, "at 4° from a": 1.64}, "birefringence_at_long_wavelengths": 0.023, "birefringence_at_589_nm": 0.024, "abbe_number": 69, "onset_of_direct_absorption_at_1_per_μm_eV": 7.74, "onset_above_band_gap_eV": 0.06, "onset_of_direct_absorption_at_10_per_μm_eV": 7.85, "direct_absorption_at_589_nm_per_μm": 0, "efficiency_of_an_ideal_solar_cell_0.5_μm_thick_by_direct_absorption_percent": 0.0}, "ground_state": {"method": "r²SCAN+rVV10", "program": "dft", "energy_above_hull_meV_per_atom": 0, "magnetic_order": "none"}, "notes_on_the_results": {"notes": ["Every transition is moved up by 1.34 eV, which makes the least direct gap 7.73 eV, as in HSE06. The band gap in HSE06 is 7.68 eV, and without phonons nothing is absorbed between the two.", "The transition across r²SCAN+rVV10's least direct gap, at Γ, is weak: its Kane energy 2|p|²/m is 0.34 eV, as a mean over polarisations. Several states lie at each end, and the Kane energy is summed over those at one end. The first transition at that point whose mean Kane energy is 1 eV or more lies 0.21 eV higher.", "The polarisations' onsets lie close together: their spread, from where one reaches 1 per μm to where all do, is 0.05 eV.", "Up to 15 eV, the mean ε₂, smoothed by 0.1 eV, has peaks of 3.3 at 8.3 eV, 1.8 at 9.6 eV and 3.4 at 12.5 eV.", "Spin–orbit coupling, which is left out, narrows the least direct gap by 0.06 eV, and may move the onsets by as much."]}, "run_times": {"this_property": ["HSE06 single point with band energies (64 atoms, 8 k-points, bands at 4 k-points): 41 s on 16 vCPUs (AMD EPYC).", "r²SCAN+rVV10 single point with independent-particle optics (64 atoms, 30 k-points, 378 bands, k·p interpolation between the k-points): 66 s on 16 vCPUs (AMD EPYC).", "r²SCAN+rVV10 single point with independent-particle optics (64 atoms, 30 k-points, 1 k-point for the optics, 135 empty bands): 38 s on 16 vCPUs (AMD EPYC).", "Together these used 39 vCPU-minutes."]}}